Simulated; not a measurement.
{"formula": "SrCuAuP", "space_group": "P4/nmm", "property": "orbital make-up of the electronic states", "method": {"name": "r²SCAN, with Löwdin's projections of the states", "program": "our DFT code", "known_error": "In our tests on 61 crystals, our DFT code and VASP agreed within 0.05 eV on a centre and 1 point on a share nine times in ten, but another choice of orbitals often changes a share by 10 to 60% of itself, and typically moves a centre by 0.1 eV, or by 0.3 for an early metal's d and 0.7 for a metal's p."}, "notes": ["Our DFT code projects the states on free atoms' orbitals, made orthogonal by Löwdin's method, and our own script averages over energy, so counts and shares are approximate.", "A shell's centre is the mean energy of the middle 80% of its filled states, over all its element's atoms, and its marks are the means around their 10% and 90% points. Its count includes its share of the bonds, so a formally empty shell has one too.", "Energies are from the Fermi level, and states are counted down to −12 eV, or −17 for P 3p. A shell may have gaps between its marks, so its centre is a mean and needn't be a level. Weight in a distant band can pull a mark far out, and the centre too.", "Densities of states are of both spins, and are converged to about 5%, except beside narrow peaks and in dips. Those at the Fermi level are averaged over about 0.1 eV, so beside a steep edge they take in its tail.", "The rest of the states lies in shells that aren't named, such as most elements' outer s, or in no orbital, as between the atoms. Most metals' empty p shells aren't projected on, so their neighbours' counts and shares take in part of that weight.", "The empty d shell of Sr is projected on for the shares, and not for the counts.", "The d shell of Sr is wide enough to take in part of the neighbours' states, so its weight at the Fermi level can be too high.", "These states are calculated without spin–orbit coupling, which would split Au 5d."], "values": {"filled_shells": {"Cu 3d": {"electrons_per_atom": 9.7, "centre_eV": -3.09, "lower_mark_eV": -4.4, "upper_mark_eV": -1.5}, "Au 5d": {"electrons_per_atom": 9.8, "centre_eV": -4.31, "lower_mark_eV": -5.7, "upper_mark_eV": -2.9}, "P 3p": {"electrons_per_atom": 4.5, "centre_eV": -2.94, "lower_mark_eV": -5.2, "upper_mark_eV": -0.5}}, "states_at_the_fermi_level_per_eV_per_atom": 0.38, "mean_states_per_eV_per_atom_in_ranges_from_the_fermi_level": {"−1.5 to 0 eV": 0.54, "−0.3 to 0 eV": 0.49, "0 to 0.3 eV": 0.29, "0 to 1.5 eV": 0.23}, "shares_at_the_fermi_level_percent": {"P 3p": 43, "Cu 3d": 20, "Sr 4d": 14, "Au 5d": 3, "the rest": 20}, "states_at_the_fermi_level_per_eV_per_atom_of_its_element": {"Sr 4d": 0.21, "Cu 3d": 0.3, "Au 5d": 0.047, "P 3p": 0.66}}, "structure": {"origin_choice": 2, "cell": {"a": 3.903, "c": 10.8}, "sites": [["Sr", "2c", 0.25, 0.25, 0.2507], ["Cu", "2a", 0.75, 0.25, 0], ["Au", "2b", 0.75, 0.25, 0.5], ["P", "2c", 0.25, 0.25, 0.8755]], "relaxed_in": "r²SCAN", "starting_structure": "a calculated one from the Alexandria database"}, "ground_state": {"method": "r²SCAN", "program": "our DFT code", "energy_above_hull_meV_per_atom": 96, "magnetic_order": "none"}, "notes_on_the_results": {"notes": ["Within 1.5 eV of the Fermi level the density of states, per eV and atom and averaged over about 0.1 eV, is highest (0.66) at the lower end of that range. Within 1.5 eV of the Fermi level it is lowest (0.14) at +0.80 eV."]}, "run_times": {"this_property": ["Our DFT code, r²SCAN single point with density of states, 2 runs (8 atoms, 324 k-points, 1,734-point k-mesh for the density of states): 12 to 14 s each on 16 vCPUs (AMD EPYC).", "Of these, the runs added for the analysis of the shells (methods run: r²SCAN) used 3.2 vCPU-minutes.", "Of these, the runs added for the analysis of the Fermi level (methods run: r²SCAN) used 3.7 vCPU-minutes.", "A calculation may also rest on runs that weren't added for it."]}}